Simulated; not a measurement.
{"formula": "Rh2TiSn", "space_group": "I4/mmm", "property": "an error bar on a formation energy", "method": {"name": "BEEF-vdW's ensemble, starting from the crystal as relaxed in r²SCAN", "program": "VASP 6.6.1", "settings": {"compare": "elements"}, "run_in": "BEEF-vdW", "as_run": ["Energies in BEEF-vdW, by VASP. Each spread is one standard deviation over its ensemble of functionals, with the structures and densities held.", "The crystal was relaxed again in BEEF-vdW, without spin, as its ground state had no moments, and its volume grew by 3.3%."], "by_quantity": ["formation energy: BEEF-vdW, with its ensemble's spread"], "in_general": "The crystal, its elements and competing phases are relaxed in BEEF-vdW, which has an ensemble of variants (Wellendorff et al., 2012). All variants are GGAs with the same dispersion, so their spread misses shared errors. Of our 124 nonmagnetic compounds, 65% had a measured enthalpy within one spread. BEEF-vdW's formation enthalpies averaged 0.18 eV per atom too shallow for insulators, 0.12 for carbides, nitrides and borides, and about right for intermetallics. VASP gives the energies, their parts, forces and stresses, and ASE makes the ensemble's members from the parts. Our own scripts step the structures to their minima, take differences between phases, and work out the members' spread and shares."}, "notes": ["Energies in BEEF-vdW, by VASP. Each spread is one standard deviation over its ensemble of functionals, with the structures and densities held.", "It wasn't set against any competing phase."], "values": {"formation_energy_in_BEEF-vdW_in_eV_per_atom": -0.713, "spread_of_the_formation_energy_over_BEEF-vdW's_ensemble_in_eV_per_atom": 0.099}, "structure": {"cell": {"a": 4.12, "c": 7.311}, "sites": [["Rh", "4d", 0, 0.5, 0.25], ["Ti", "2a", 0, 0, 0], ["Sn", "2b", 0, 0, 0.5]], "relaxed_in": "r²SCAN", "starting_structure": "a calculated one from the Open Quantum Materials Database"}, "notes_on_the_results": {"notes": ["The crystal was relaxed again in BEEF-vdW, without spin, as its ground state had no moments, and its volume grew by 3.3%.", "Formation energy: −0.713 eV per atom, with a spread of 0.099, from fcc Rh (space group Fm-3m), hcp Ti (space group P6_3/mmc) and grey Sn (space group Fd-3m)."], "on_the_method": {"uncertainty_of_the_calculation": {"formation energy": "0.1 eV per atom"}}}, "run_times": {"this_calculation": ["VASP, BEEF-vdW single point (4 atoms, 75 k-points, light settings): 19 s on 16 vCPUs (AMD EPYC).", "The learned potential PET-OMat, finite-difference Hessian to precondition DFT's relaxation, 2 runs (4 atoms): 7 s each on 4 vCPUs (Intel Xeon).", "VASP, BEEF-vdW relaxation, 2 runs (4 atoms): 74 s (7×7×7 k-mesh, 3 steps) and 4.9 min (2,025 k-points, 4 steps) on 16 vCPUs.", "VASP, BEEF-vdW single point with its error ensemble, 4 runs: from 28 s (1 atom, 20×20×20 k-mesh) to 84 s (4 atoms, 2,025 k-points) on 16 vCPUs (AMD EPYC), summing to 2.9 min.", "Together these used 2.5 vCPU-hours."]}}